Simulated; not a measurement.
{"formula": "SrTe", "space_group": "Fm-3m", "property": "point defect", "of": {"defect": "Fe on Sr's site"}, "method": {"name": "r²SCAN+rVV10 supercell at one k-point, searched from several starting structures in PBEsol, corrected for its size, and set against HSE06's band edges", "program": "VASP 6.6.1, with our DFT code for the band edges and the permittivity, and pydefect 0.10.1 for the correction", "known_error": "Twenty-nine levels of Ti to Cu, nearly all in tetrahedral semiconductors, were 0.2 eV from measured ones on average, but both in gaps of over 3.5 eV were 0.8 too high; formation energies were 0.5 eV off for Schottky and Frenkel pairs, nearly all in halides, and a like calculation of neutral oxygen vacancies was 0.8 eV off."}, "notes": ["Charges from +4 to −2 were calculated, in a supercell of 54 atoms whose images lie 14.1 Å apart. There, at one mean-value k-point, away from Γ, VASP relaxed 40 defect structures with PBEsol, and then, with r²SCAN+rVV10, the best at each charge that the defect held. A relaxation stops, often at its first step in the second functional, once it is predicted to gain under 4 meV more in the first or 8 meV in the second, and that gain is counted. One that runs out of steps may have up to 50 meV left. The size correction (after Kumagai and Oba) uses a static permittivity of 10.2.", "Where Fe has a partly filled d or f shell, its levels are less sure, since r²SCAN misplaces such a shell.", "The remaining notes are on the crystal's structure and ground state.", "The gap in r²SCAN+rVV10 is typically 20 to 30% too narrow, by our tests.", "With spin–orbit coupling a gap in r²SCAN+rVV10 is usually too narrow, so it needn't be nearer the real one than the gap without."], "caution": "Some of these results are doubtful; see the notes after them.", "values": {"host_band_gap_eV": 2.45, "stable_charges": [1, 0, -1], "transition_levels": [{"charges": "+1/0", "above_valence_band_eV": 0.51, "below_conduction_band_eV": 1.94}, {"charges": "0/-1", "above_valence_band_eV": 1.68, "below_conduction_band_eV": 0.76}], "formation_energy_with_fermi_level_at_valence_band_top_eV": {"+2": 1.64, "+1": 1.2, "0": 1.7, "-1": 3.38, "-2": 6.58}, "formation_energy_with_fermi_level_in_mid_gap_eV": 1.7, "growth_for_these_energies": {"favours_the_defect": "most", "chemical_potentials_from_elements_at_0_K_eV": {"Fe": 0.0, "Sr": -3.88}, "in_equilibrium_with": ["solid FeTe from the Materials Project"]}, "unpaired_electrons": {"+1": 5, "0": 4, "-1": 3}, "capture_of_a_carrier": {"charge_before": -1, "captures": "hole", "zero_phonon_line_eV": 1.68, "relaxation_energy_eV": 0.32, "mean_phonon_energy_meV": null, "huang_rhys_factor": null, "classical_barrier_to_nonradiative_capture_eV": null, "emission_peak_if_radiative_eV": 1.36, "emission_width_at_300_K_eV": 0.31}}, "structure": {"cell": {"a": 6.666}, "sites": [["Sr", "4a", 0, 0, 0], ["Te", "4b", 0.5, 0.5, 0.5]], "relaxed_in": "r²SCAN+rVV10", "starting_structure": "a calculated one from the Materials Project"}, "ground_state": {"method": "r²SCAN+rVV10", "program": "our DFT code", "energy_above_hull_meV_per_atom": 0, "magnetic_order": "none"}, "notes_on_the_results": {"notes": ["Aligned by the mean electrostatic potential, HSE06's valence-band top lies 0.26 eV below r²SCAN+rVV10's, and its conduction-band bottom 0.13 eV above r²SCAN+rVV10's, whose gap is 2.05 eV with the supercell's settings. These values leave out spin–orbit coupling, which narrows the ground state's gap by 0.27 eV. Unless it is said below, a deep level stays put while those edges move, so its depth changes by that edge's shift.", "At a charge of 0, with four unpaired electrons and 95% of the atoms' spin on one Fe, it has 6 Te at 2.95 to 3.21 Å, where Sr had 6 Te at 3.33 Å. At a charge of −1, with three unpaired electrons and 99% of the atoms' spin on one Fe, it has 3 Te at 2.67 Å, where Sr had 6 Te at 3.33 Å (of which 3 Te are now 4.47 Å away), and lies 1.6 Å off the site. At a charge of +1, with five unpaired electrons and 86% of the atoms' spin on one Fe, it has 6 Te at 2.95 to 3.07 Å, where Sr had 6 Te at 3.33 Å.", "At a charge of −1 the defect can capture a hole from the valence-band top, which frees 1.68 eV. The atoms then rearrange, by 13.6 amu^½ Å in mass-weighted distance, and give 0.32 eV to phonons, so the emission peaks at 1.36 eV. Of that relaxation, 0.14 eV is the correction for the cell's size, mostly for the ions' polarisation beyond it. The motion and its forces are only those within the cell. An atom moves by 1.5 Å or more, so that distance is too long if a like site lies nearer. By the forces that set off that motion, the phonons' mean energy is 19 meV, and so the Huang–Rhys factor is 17. That makes the band 0.18 eV wide at half its height in the cold, and 0.31 eV at 300 K. The two states' parabolas cross 1.5 eV up, which is the classical barrier to capture without light. Any error in HSE06's gap passes into these energies. One pair of parabolas doesn't describe so long a move, so the phonons' energy, the Huang–Rhys factor and the barrier can't be trusted. This isn't the light of a transition within Fe's own d or f shells, which wasn't calculated. In our tests in GaN, this method's emission peaks were 0.15 to 0.9 eV too low.", "With the Fermi level at the valence-band top, the formation energy is 2.34 eV at a charge of +3. By these runs that charge is never stable, and in a larger cell the defect may not keep it.", "At a charge of −2, where it isn't stable, the last carriers may be the band's own, which only so small a cell holds near the defect. An electron that might trap itself beside it wasn't sought. Only the nearest neighbours are listed, so longer bonds may be left out. HSE06 often makes so wide a gap too narrow, by a few tenths of an eV or, in the widest, by over 2 eV, so levels may lie further from one edge or both than is given, and one just inside the true gap may be missed. The edges' error also passes into the formation energies of charged states, and of those with a shallow or localised carrier."]}, "run_times": {"this_property": ["Our DFT code, r²SCAN single point, 2 runs (2 atoms): 5 s (8×8×8 k-mesh) and 6 s (5×5×5 k-mesh) on 4 vCPUs (AMD EPYC).", "Our DFT code, r²SCAN single point with band energies, 4 runs (2 atoms): from 4 s (5×5×5 k-mesh, bands at 6 k-points) to 6 s (5×5×5 k-mesh, bands at 12 k-points) on 4 vCPUs (AMD EPYC), summing to 21 s.", "Our DFT code, HSE06 single point with band energies (2 atoms, 5×5×5 k-mesh, bands at 1 k-point): 5 s on 16 vCPUs (AMD EPYC).", "Our DFT code, r²SCAN DFPT Γ-point phonons, permittivity and Born charges with their ground state (2 atoms, 6×6×6 k-mesh, further k-points of its own for the field's response): 11 s on 4 vCPUs (AMD EPYC).", "pydefect, finite-size charge corrections, 43 runs: 2 to 3 s each on 4 vCPUs, summing to 1.9 min.", "Its runs, timed or not, include those on the perfect crystal, and any on an element, but not those behind its hull of competing phases."]}}